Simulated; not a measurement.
{"material": "amorphous SiO₂/largely crystalline HfO₂ with an oxide layer of 50% La and 50% Nb", "family": "dipole layers between amorphous silica and largely crystalline hafnia", "design": {"dopant": "La", "codopant": "Nb", "share": 50}, "added_cations_1e14_per_cm2": {"La": 3.63, "Nb": 3.63}, "method": "Learned potentials made this structure. NEP89 quenched the two films, and PET-MAD relaxed them, and then, with every mass set to 25 u, melted the middle of the stack at 5000 K, held it at 3200 K for 4.5 ps, cooled it to 1400 K in 9 ps and then to 100 K, and relaxed it. r²SCAN at 500 eV (PAW, Γ point, dipole correction) then relaxed it for up to 12 steps, towards 0.12 eV/Å. Atoms tagged 0 stayed where the potentials put them, and those tagged 2 moved as one body. The undoped stacks' and crystalline oxides' values were calculated beforehand in the DFT code, with the same PAW files. A threshold shift is the vacuum step of a blank, which is the same stack with a layer of HfO₂, less this stack's.", "check_against_measurements": "This method missed its check: for six elements, differences between mean shifts were 0.32 V off, where 0.25 was allowed and predicting no change gives 0.44. That supports a large change's direction, and not its size. The other quantities are unchecked. No measured shift was compared for Nb.", "limits": "There is no silicon channel, gate metal or fixed charge, and the layer was put at the interface by hand. The potentials have no explicit long-range electrostatics. PET-MAD's energies favour large dipoles more than r²SCAN's do, so it probably exaggerates differences between layers. The slab's free faces can set its gap. The melt's height is fixed by an assumed volume for each oxide, which the added thickness mostly repeats.", "note": "This is one small glass. Its step scatters from glass to glass by 0.6 to 1.2 V, depending on the layer, so only the mean of many is a prediction. A state's shares are as the DFT code divides it among the atoms, and another division would give other shares.", "zero_of_the_shifts": "The blank only adds HfO₂ to HfO₂, which should shift nothing, yet its vacuum step lies 0.26 ± 0.05 V from that of the stack with no layer, for an unknown cause. So the zero of these shifts is unsure by about that much, and those from the blank were mostly more negative than the measured ones.", "threshold_shift_of_all_cells_V": {"mean": -0.347, "standard_error": 0.067, "cells": 127, "mean_from_the_stack_with_no_layer": -0.077}, "r2SCAN": {"vacuum_step_hafnia_less_silica_eV": -1.177, "slab_gap_eV": 3.825, "highest_filled_state_shares": {"O": 0.93, "Si": 0.02, "Hf": 0.0, "La": 0.04, "Nb": 0.0}, "lowest_empty_state_shares": {"O": 0.05, "Si": 0.01, "Hf": 0.0, "La": 0.94, "Nb": 0.0}, "threshold_shift_V": 0.227, "largest_force_left_eV_per_angstrom": 0.1, "dopants": {"La": {"effective_coordination_number": 4.78, "oxygen_bond_angstrom": 2.393, "share_of_its_oxygens_on_Si": 0.53, "share_of_its_oxygens_on_Hf": 0.37}, "Nb": {"effective_coordination_number": 4.29, "oxygen_bond_angstrom": 1.895, "share_of_its_oxygens_on_Si": 0.1, "share_of_its_oxygens_on_Hf": 0.75}}, "Si_O_Si_bridges": 44, "oxygens_on_one_Si": 9, "O_O_bonds": 0}, "structure_from_the_learned_potentials": {"cell_angstrom": [10.5, 10.5, 30.0], "elements": "O O O O Si O O Si O O O Si O O Si O O Si O O O O O O O O O O Si O Si O Si O O Si O Si O O O O Si O Si O O Si O O Si Si Si O O Si O O O O O Si Si O Si Si O Si Si Si O O O O O O O O O O Hf Hf Hf Hf Hf O Hf O O Hf Hf O O O O O O O O Hf O O O Hf Hf O Hf O O Hf Hf O Hf O O Hf O O O O O O Hf O O Hf Hf Hf O O Hf Hf Hf O Hf O O O O O O O O O La O O O O Nb Nb O O O O O O La La O O O Nb Nb O La O O", "tags": "010000101011000010001100101101100111011101101010101010001111111000110110212121212221211122121222221122121221111222212111122112112111222211111221111111111111111111111111", "positions_angstrom": [[1.927, 1.31, 7.823], [4.694, 8.059, 9.826], [3.949, 4.829, 6.052], [0.362, 1.265, 5.702], [1.901, 1.433, 6.19], [4.692, 8.739, 5.568], [5.978, 3.151, 13.698], [2.369, 4.428, 6.182], [1.284, 1.306, 12.599], [0.579, 6.617, 7.625], [9.702, 7.244, 13.092], [2.126, 4.758, 13.26], [9.398, 4.539, 7.403], [5.057, 4.369, 8.252], [8.849, 8.543, 6.247], [2.846, 0.21, 5.675], [0.484, 9.28, 12.192], [0.757, 1.27, 8.939], [10.086, 7.746, 5.526], [2.122, 8.178, 6.046], [9.484, 0.806, 11.371], [7.738, 5.808, 12.303], [7.41, 8.107, 5.614], [7.438, 3.297, 8.628], [5.319, 2.461, 10.117], [5.612, 6.641, 6.861], [5.518, 9.832, 11.776], [6.767, 8.051, 20.339], [5.364, 5.053, 6.821], [9.617, 3.741, 11.594], [4.486, 2.689, 13.419], [6.166, 9.104, 7.686], [8.04, 3.655, 7.151], [1.611, 4.636, 11.655], [0.221, 5.213, 9.731], [8.467, 8.223, 9.388], [9.86, 1.13, 8.135], [0.559, 0.357, 11.6], [4.407, 1.567, 12.229], [0.789, 2.662, 9.807], [2.357, 2.89, 5.628], [7.972, 9.735, 9.744], [6.722, 6.234, 11.105], [6.804, 4.389, 6.34], [0.412, 3.915, 10.766], [1.598, 4.3, 7.637], [5.625, 7.113, 11.911], [5.981, 8.136, 6.378], [7.011, 1.188, 11.387], [1.528, 5.65, 5.427], [5.349, 0.974, 10.99], [9.491, 1.085, 6.547], [6.011, 3.668, 9.384], [8.904, 10.156, 6.096], [3.611, 9.394, 7.874], [0.962, 7.053, 6.108], [3.802, 2.116, 14.815], [9.721, 7.957, 10.481], [7.411, 7.095, 9.879], [1.074, 0.122, 10.049], [6.265, 4.833, 10.5], [8.076, 0.018, 11.165], [4.798, 8.451, 11.456], [8.875, 8.168, 7.821], [4.966, 9.235, 8.764], [0.256, 5.11, 8.141], [2.215, 6.398, 13.386], [8.342, 6.456, 13.662], [3.306, 9.262, 6.274], [9.582, 8.467, 12.069], [5.075, 0.144, 9.553], [8.444, 2.309, 6.327], [2.574, 6.441, 24.511], [2.584, 5.214, 20.9], [2.569, 1.192, 24.514], [5.925, 2.838, 17.131], [6.071, 8.881, 24.57], [2.615, 3.501, 17.092], [4.318, 1.231, 22.56], [6.079, 2.585, 20.487], [9.572, 5.07, 23.04], [4.322, 2.484, 24.144], [0.823, 7.733, 24.141], [6.182, 8.631, 15.521], [7.82, 7.734, 24.141], [10.484, 0.962, 16.798], [0.703, 6.551, 20.432], [4.314, 5.043, 18.942], [7.821, 1.234, 22.559], [0.822, 2.483, 24.142], [9.592, 4.224, 18.678], [2.572, 8.882, 24.573], [3.549, 4.022, 13.162], [0.823, 3.955, 22.753], [0.818, 1.232, 22.558], [2.572, 3.632, 24.571], [9.57, 6.438, 24.512], [7.819, 6.483, 22.557], [1.153, 9.486, 15.17], [2.831, 9.198, 19.05], [6.07, 6.44, 24.511], [9.572, 3.629, 24.565], [2.095, 8.434, 17.306], [2.574, 10.32, 23.045], [0.922, 1.146, 20.392], [6.071, 1.191, 24.514], [6.071, 5.07, 23.041], [6.074, 0.058, 20.942], [9.566, 5.078, 20.846], [7.938, 6.439, 20.437], [4.344, 1.348, 20.465], [7.821, 9.206, 22.754], [6.072, 10.32, 23.044], [9.572, 8.878, 24.565], [6.072, 3.632, 24.568], [7.738, 1.265, 20.375], [4.319, 6.481, 22.555], [6.013, 5.447, 20.914], [1.29, 6.318, 15.862], [2.674, 10.452, 20.85], [4.277, 8.19, 15.241], [4.321, 3.954, 22.754], [4.321, 7.732, 24.142], [2.58, 2.454, 20.708], [8.906, 5.2, 14.504], [7.822, 2.484, 24.142], [2.346, 7.898, 15.302], [6.024, 3.833, 18.915], [4.322, 9.204, 22.755], [0.941, 5.29, 18.887], [2.45, 3.85, 19.213], [4.233, 6.413, 20.409], [9.573, 10.32, 23.042], [0.825, 9.206, 22.755], [2.572, 5.069, 23.041], [7.821, 3.956, 22.753], [4.489, 7.935, 19.141], [9.578, 7.556, 20.068], [8.245, 2.658, 18.956], [2.322, 7.724, 20.313], [4.149, 2.56, 18.839], [9.572, 1.188, 24.514], [0.82, 6.481, 22.557], [9.451, 5.888, 17.273], [1.763, 7.148, 11.215], [7.389, 7.424, 14.469], [6.561, 10.484, 15.447], [8.232, 9.304, 12.275], [0.972, 10.164, 18.944], [10.319, 5.176, 15.873], [3.94, 2.244, 16.774], [10.188, 3.547, 16.778], [9.555, 0.494, 20.89], [3.016, 0.738, 17.011], [4.525, 10.408, 18.964], [0.534, 2.792, 19.316], [3.278, 8.43, 11.963], [8.091, 2.973, 13.006], [1.03, 1.767, 14.865], [1.071, 4.108, 14.287], [6.46, 8.384, 17.45], [7.435, 0.097, 18.75], [0.381, 9.694, 17.031], [6.121, 9.214, 19.073], [9.178, 1.874, 14.603], [8.047, 1.284, 16.57], [9.238, 9.101, 16.876], [7.633, 5.148, 18.899]]}, "structure_after_r2SCAN": {"cell_angstrom": [10.5, 10.5, 30.0], "elements": "O O O O Si O O Si O O O Si O O Si O O Si O O O O O O O O O O Si O Si O Si O O Si O Si O O O O Si O Si O O Si O O Si Si Si O O Si O O O O O Si Si O Si Si O Si Si Si O O O O O O O O O O Hf Hf Hf Hf Hf O Hf O O Hf Hf O O O O O O O O Hf O O O Hf Hf O Hf O O Hf Hf O Hf O O Hf O O O O O O Hf O O Hf Hf Hf O O Hf Hf Hf O Hf O O O O O O O O O La O O O O Nb Nb O O O O O O La La O O O Nb Nb O La O O", "tags": "010000101011000010001100101101100111011101101010101010001111111000110110212121212221211122121222221122121221111222212111122112112111222211111221111111111111111111111111", "positions_angstrom": [[1.927, 1.31, 7.823], [4.756, 8.022, 9.803], [3.949, 4.829, 6.052], [0.362, 1.265, 5.702], [1.901, 1.433, 6.19], [4.692, 8.739, 5.568], [6.142, 2.919, 13.599], [2.369, 4.428, 6.182], [1.354, 1.19, 12.585], [0.579, 6.617, 7.625], [9.95, 7.018, 12.911], [2.17, 4.345, 13.24], [9.398, 4.539, 7.403], [5.057, 4.369, 8.252], [8.849, 8.543, 6.247], [2.846, 0.21, 5.675], [0.57, 9.185, 12.174], [0.757, 1.27, 8.939], [10.086, 7.746, 5.526], [2.122, 8.178, 6.046], [9.512, 0.67, 11.417], [7.897, 5.635, 12.26], [7.41, 8.107, 5.614], [7.438, 3.297, 8.628], [5.398, 2.409, 10.117], [5.612, 6.641, 6.861], [5.594, 9.728, 11.724], [7.239, 6.921, 20.119], [5.364, 5.053, 6.821], [9.587, 3.63, 11.59], [4.642, 2.436, 13.402], [6.166, 9.104, 7.686], [8.04, 3.655, 7.151], [1.642, 4.395, 11.653], [0.238, 5.17, 9.749], [8.52, 8.146, 9.388], [9.86, 1.13, 8.135], [0.606, 0.257, 11.588], [4.441, 1.412, 12.161], [0.78, 2.647, 9.77], [2.357, 2.89, 5.628], [7.966, 9.626, 9.774], [6.859, 6.125, 11.112], [6.804, 4.389, 6.34], [0.373, 3.838, 10.758], [1.598, 4.3, 7.637], [5.82, 7.067, 11.911], [5.981, 8.136, 6.378], [7.074, 1.08, 11.404], [1.528, 5.65, 5.427], [5.425, 0.902, 10.957], [9.491, 1.085, 6.547], [6.017, 3.651, 9.384], [8.904, 10.156, 6.096], [3.611, 9.394, 7.874], [0.962, 7.053, 6.108], [4.079, 1.694, 14.755], [9.819, 7.921, 10.414], [7.539, 6.95, 9.857], [1.079, 0.102, 10.022], [6.23, 4.804, 10.506], [8.099, -0.132, 11.206], [4.902, 8.327, 11.44], [8.875, 8.168, 7.821], [4.966, 9.235, 8.764], [0.256, 5.11, 8.141], [2.283, 5.977, 13.449], [8.658, 6.177, 13.576], [3.306, 9.262, 6.274], [9.694, 8.34, 12.02], [5.088, 0.132, 9.532], [8.444, 2.309, 6.327], [2.917, 5.212, 24.483], [2.923, 4.008, 20.884], [2.913, -0.037, 24.486], [6.356, 1.932, 17.11], [6.414, 7.652, 24.542], [2.874, 2.299, 17.09], [4.662, 0.002, 22.532], [6.424, 1.407, 20.49], [9.915, 3.841, 23.012], [4.665, 1.255, 24.116], [1.166, 6.504, 24.113], [6.33, 8.051, 15.41], [8.164, 6.505, 24.113], [10.909, 0.183, 16.769], [1.058, 5.339, 20.438], [4.634, 3.924, 18.896], [8.164, 0.005, 22.531], [1.165, 1.254, 24.114], [9.952, 3.131, 18.651], [2.915, 7.653, 24.545], [3.634, 3.719, 13.211], [1.166, 2.726, 22.725], [1.161, 0.004, 22.53], [2.915, 2.404, 24.543], [9.914, 5.209, 24.484], [8.162, 5.254, 22.529], [1.468, 8.674, 15.097], [3.149, 8.04, 19.102], [6.413, 5.211, 24.484], [9.915, 2.4, 24.537], [2.488, 7.585, 17.257], [2.917, 9.091, 23.017], [1.254, 0.035, 20.386], [6.414, -0.038, 24.486], [6.415, 3.841, 23.013], [6.406, -1.147, 20.896], [9.925, 3.89, 20.808], [8.31, 5.305, 20.423], [4.695, 0.192, 20.417], [8.164, 7.978, 22.726], [6.415, 9.091, 23.016], [9.915, 7.649, 24.537], [6.415, 2.403, 24.54], [8.084, 0.1, 20.335], [4.663, 5.252, 22.527], [6.349, 4.264, 20.863], [1.517, 5.587, 15.958], [2.993, 9.269, 20.862], [4.54, 7.429, 14.974], [4.664, 2.726, 22.726], [4.664, 6.503, 24.114], [2.943, 1.276, 20.644], [9.191, 4.935, 14.464], [8.165, 1.255, 24.114], [2.651, 7.125, 15.243], [6.369, 2.754, 18.981], [4.665, 7.976, 22.727], [1.312, 4.149, 18.842], [2.788, 2.671, 19.136], [4.542, 5.236, 20.39], [9.916, 9.091, 23.014], [1.169, 7.977, 22.727], [2.915, 3.84, 23.013], [8.164, 2.727, 22.725], [4.843, 6.817, 19.217], [9.967, 6.423, 20.242], [8.631, 1.532, 18.968], [2.656, 6.518, 20.298], [4.545, 1.427, 18.772], [9.915, -0.041, 24.486], [1.164, 5.252, 22.529], [9.751, 5.084, 17.487], [1.824, 6.924, 11.33], [7.786, 7.183, 14.418], [6.648, 9.916, 15.549], [8.32, 9.123, 12.284], [1.415, 9.223, 18.863], [10.492, 4.589, 15.944], [4.438, 1.291, 16.644], [10.419, 2.802, 16.66], [9.895, -0.682, 20.843], [3.759, -0.316, 16.611], [4.786, 9.279, 18.922], [0.859, 1.679, 19.298], [3.403, 8.158, 11.998], [8.323, 2.613, 13.15], [1.294, 1.321, 14.934], [1.14, 3.622, 14.235], [6.598, 7.461, 17.264], [7.7, -0.954, 18.675], [0.791, 8.9, 16.945], [6.432, 8.124, 18.984], [9.377, 1.264, 14.61], [8.419, 0.429, 16.561], [9.643, 8.313, 16.872], [7.995, 4.006, 18.895]]}, "run_times": ["melt and quench of 2 cells with the learned potential PET-MAD, 64 runs (168 atoms): 2,417 to 5,120 s each on 4 vCPUs (AMD EPYC, Intel Xeon).", "r²SCAN relaxation, 127 runs (168 atoms): 125 to 1,059 s each on 16 vCPUs (AMD EPYC, Intel Xeon).", "HSE06 single point, 4 runs (168 atoms): 414 to 1,059 s each on 16 vCPUs (AMD EPYC, Intel Xeon)."]}